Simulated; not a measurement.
{"formula": "CoNi3", "space_group": "Cmmm", "property": "magnetic ground state among collinear orders", "method": {"name": "r²SCAN", "program": "dft", "known_error": "On metals of V to Ni other than oxides and halides in our tests, it told rightly whether a magnet has a net moment or is an antiferromagnet in 82 of 96, made strong magnets' net moments 14% too large on average, and gave moments to 13 of 22 that have no magnetic order. Its competing phases and elements may have used any of our builds. Put on one zero, their energies agreed within 0.13 meV per atom in nine of ten, but about one magnetic run in fifty ended in another state."}, "notes": ["The moments are spins alone, and a site's is that within a sphere whose radius is about 0.4 of its atom's shortest bond.", "A label such as Ni1 counts that element's sites, in the structure's order.", "Moments that are too large can reverse the polarisation's sign, as they do in iron.", "r²SCAN puts the magnetic metals Cr, Fe and Co too low in energy beside many of their compounds, so one that has been made can seem unstable, most of all where that element is among its competing phases.", "In our tests r²SCAN made most magnetic metals' net moments too large, a few by over half. A weak moment can be several times too large, and even a large one may not be real."], "caution": "Some of these results are doubtful; see the notes after them.", "values": {"magnetic_order": "ferromagnetic", "kind_of_order_is_decided_in_this_method": true, "net_moment_μB_per_formula_unit": 4.06, "magnetisation_T": 1.12, "site_moments_μB": {"Co": 1.98, "Ni1": 0.82, "Ni2": 0.8}, "spin_polarisation_at_fermi_level_percent": -72, "list_of_orders": [{"order": "parallel spins", "energy_meV_per_magnetic_atom": 0}, {"order": "spins opposed in none of the Co–Co pairs at 2.45 Å, 1/4 of the Ni2–Ni2 pairs at 2.45 Å, 1/4 of the Co–Ni2 pairs at 2.47 Å and half of the Co–Ni1 pairs at 3.53 Å (0.6 μB on Ni)", "energy_meV_per_magnetic_atom": 87}, {"order": "spins opposed in none of the Co–Co pairs at 2.45 Å, none of the Ni2–Ni2 pairs at 2.45 Å, half of the Co–Ni2 pairs at 2.47 Å and all of the Co–Ni1 pairs at 3.53 Å (0.2 to 0.7 μB on Ni)", "energy_meV_per_magnetic_atom": 99}, {"order": "spins opposed in all of the Co–Co pairs at 2.45 Å and all of the Co–Ni1 pairs at 3.53 Å (0.8 μB on only 1/3 of the Ni)", "energy_meV_per_magnetic_atom": 138}]}, "measured": ["Measured on CoNi3 (alloy, Fm-3m): ordered moment 1.9 μB (for Co, neutron diffuse scattering).", "Measured on Ni3Co (Fm-3m): ordered moment 1.9 μB (for Co, neutron diffraction).", "Measured on Ni3Co (Fm-3m): saturation moment per atom 0.9 μB (extrapolated to 0 K and infinite field, magnetic induction).", "Measured on Co0.25Ni0.75 (alloy, fcc, Fm-3m): saturation moment per atom 0.876 μB (298 K).", "Measured on Co0.25Ni0.75 (alloy, Fm-3m): saturation moment per atom 0.89 μB."], "structure": {"cell": {"a": 4.898, "b": 7.058, "c": 2.449}, "sites": [["Co", "2a", 0, 0, 0], ["Ni", "2b", 0.5, 0, 0], ["Ni", "4f", 0.25, 0.25, 0.5]], "relaxed_in": "r²SCAN", "starting_structure": "a calculated one from the Alexandria database"}, "ground_state": {"method": "r²SCAN", "program": "dft", "energy_above_hull_meV_per_atom": 19}, "notes_on_the_results": {"notes": ["By their coarse meshes of k-points, the list's energies can be several meV off.", "The polarisation is averaged over about 0.1 eV, and is negative since it favours the minority spin.", "This is the lowest state found from 18 collinear starts. The list's distances and energies, per Co or Ni atom, are from rougher runs with fewer k-points, on the structure relaxed from parallel spins. With the two compared states relaxed and with the full k-points, the best other state lies 82 meV per Co or Ni atom higher. The list leaves out further states, from +100 up."]}}